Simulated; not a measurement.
{"formula": "C10H6F2N4", "space_group": "P-1", "property": "band gap", "method": {"name": "HSE06, without phonons or spin–orbit coupling, but for the values that name the coupling", "program": "dft", "known_error": ""}, "notes": ["Coordinates of k are in the reciprocal axes of the conventional cell."], "structure": {"cell": {"a": 5.022, "b": 8.49, "c": 10.784, "alpha": 77.04, "beta": 84.23, "gamma": 76.84}, "sites": [["C", "2i", 0.02, 0.4936, 0.3134], ["C", "2i", 0.0257, 0.3337, 0.6989], ["C", "2i", 0.1528, 0.9866, 0.7592], ["C", "2i", 0.1575, 0.5973, 0.608], ["C", "2i", 0.1584, 0.7543, 0.2186], ["C", "2i", 0.2446, 0.4073, 0.2484], ["C", "2i", 0.2539, 0.0776, 0.6325], ["C", "2i", 0.38, 0.6638, 0.1559], ["C", "2i", 0.4217, 0.4904, 0.1722], ["C", "2i", 0.4381, 0.2531, 0.9271], ["H", "2i", 0.1299, 0.8649, 0.7517], ["H", "2i", 0.13, 0.0712, 0.5562], ["H", "2i", 0.2169, 0.985, 0.1319], ["H", "2i", 0.3, 0.9705, 0.8317], ["H", "2i", 0.3706, 0.3077, 0.5782], ["H", "2i", 0.4667, 0.022, 0.6115], ["N", "2i", 0.114, 0.9208, 0.2045], ["N", "2i", 0.2398, 0.2482, 0.6388], ["N", "2i", 0.2911, 0.1811, 0.9943], ["N", "2i", 0.3054, 0.6717, 0.5438], ["F", "2i", 0.2847, 0.2423, 0.2682], ["F", "2i", 0.3575, 0.5904, 0.8857]], "relaxed_in": "r²SCAN+rVV10", "starting_structure": "a measured one from the Crystallography Open Database"}, "values": {"band_gap_eV": 2.35, "gap_type": "indirect", "valence_top_at": "zone-boundary point k = (0.5, 0.5, 0.5)", "conduction_bottom_at": "Γ", "least_direct_gap_eV": 2.39, "least_direct_gap_at": "zone-boundary point k = (0.5, 0.5, 0.5)", "band_gap_with_spin_orbit_eV": 2.35}, "ground_state": {"method": "r²SCAN+rVV10", "program": "dft", "energy_above_hull_meV_per_atom": 348, "band_gap_eV": 1.65, "magnetic_order": "none"}, "notes_on_the_results": {"notes": ["Spin–orbit coupling doesn't change the gap in r²SCAN on this structure, and so is taken not to change HSE06's.", "The remaining notes are on the crystal's structure and ground state.", "Its volume ends 8% smaller than in the measured structure from which it began. The calculation leaves out thermal and zero-point expansion."]}, "run_times": {"this_property": ["HSE06 single point with band energies (44 atoms, 30 k-points, bands at 8 k-points): 31 s on 32 vCPUs (AMD EPYC).", "r²SCAN single point, 2 runs (44 atoms): 8 s (24 k-points) and 17 s (112 k-points) on 16 vCPUs (AMD EPYC).", "r²SCAN single point with band energies, 3 runs (44 atoms, 24 k-points): from 9 s (bands at 31 k-points) to 12 s (bands at 110 k-points) on 16 vCPUs (AMD EPYC), summing to 30 s.", "r²SCAN+SOC single point with band energies (44 atoms, 24 k-points, with a search for the band edges over many further k-points): 21 s on 16 vCPUs (AMD EPYC).", "Together these used 37 vCPU-minutes.", "Of these, the runs added for a study of the band edges with spin–orbit coupling (methods run: r²SCAN, r²SCAN+SOC) used 20 vCPU-minutes.", "A calculation may also rest on runs that weren't added for it."]}}